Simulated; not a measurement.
{"formula": "Na2PuZr2Se6", "space_group": "C2/m", "property": "orbital make-up of the electronic states", "method": {"name": "r²SCAN+rVV10, with Löwdin's projections of the states", "program": "our DFT code", "known_error": "In our tests on 61 crystals, our DFT code and VASP agreed within 0.05 eV on a centre and 1 point on a share nine times in ten, but another choice of orbitals often changes a share by 10 to 60% of itself, and typically moves a centre by 0.1 eV, or by 0.3 for an early metal's d and 0.7 for a metal's p."}, "notes": ["Our DFT code projects the states on free atoms' orbitals, made orthogonal by Löwdin's method, and our own script averages over energy, so counts and shares are approximate.", "A shell's centre is the mean energy of the middle 80% of its filled states, over all its element's atoms, and its marks are the means around their 10% and 90% points. Its count includes its share of the bonds, so a formally empty shell has one too.", "Energies are from the Fermi level, and states are counted down to −12 eV, or −17 for Pu 6d, Zr 4d and Se 4p. A shell may have gaps between its marks, so its centre is a mean and needn't be a level. Weight in a distant band can pull a mark far out, and the centre too.", "In reality the 5f states of Pu are much changed by spin–orbit coupling and by correlation, which are left out, so their figures are only a rough guide.", "Densities of states are of both spins, and are converged to about 5%, except beside narrow peaks and in dips. Those at the Fermi level are averaged over about 0.1 eV, so beside a steep edge they take in its tail.", "The rest of the states lies in shells that aren't named, such as most elements' outer s, or in no orbital, as between the atoms. Most metals' empty p shells aren't projected on, so their neighbours' counts and shares take in part of that weight.", "The d shell of Pu is wide enough to take in part of the neighbours' states, so its weight in the filled states and at the Fermi level can be too high.", "These states are calculated without spin–orbit coupling, which would split Se 4p.", "The remaining notes are on the crystal's structure and ground state.", "A partly filled 5f shell has several states in r²SCAN, and a calculation can end in one that is up to 0.1 eV per atom above the lowest, with another gap and another ranking of the magnetic orders. In our tests, r²SCAN's volumes for metals with moments on plutonium ran from 6% too small to 10% too large.", "The ground state's moments on plutonium are the spins alone, without the orbital moments that spin–orbit coupling brings. The real moments on plutonium, and their order, may be quite different, and in many such metals they vanish.", "DFT can miss strong correlation in the 5f bands of plutonium, so the real states at the Fermi level may be quite different.", "r²SCAN+rVV10 can give a metal moments that are too large, or that the real one lacks, and can choose the wrong order."], "caution": "The crystal's structure or ground state is in some doubt; see the notes after the results.", "values": {"filled_shells": {"Pu 6d": {"electrons_per_atom": 2.1, "centre_eV": null, "lower_mark_eV": null, "upper_mark_eV": -2.3}, "Pu 5f": {"electrons_per_atom": 5.4, "centre_eV": -0.93, "lower_mark_eV": -2.3, "upper_mark_eV": -0.4}, "Zr 4d": {"electrons_per_atom": 2.7, "centre_eV": null, "lower_mark_eV": null, "upper_mark_eV": -1.1}, "Se 4p": {"electrons_per_atom": 4.7, "centre_eV": -3.6, "lower_mark_eV": -5.0, "upper_mark_eV": -2.3}}, "states_at_the_fermi_level_per_eV_per_atom": 0.36, "mean_states_per_eV_per_atom_in_ranges_from_the_fermi_level": {"−1.5 to 0 eV": 0.36, "−0.3 to 0 eV": 0.3, "0 to 0.3 eV": 0.39, "0 to 1.5 eV": 0.71}, "shares_at_the_fermi_level_percent": {"Pu 5f": 42, "Zr 4d": 39, "Se 4p": 8, "Pu 6d": 6, "the rest": 4}, "states_at_the_fermi_level_per_eV_per_atom_of_its_element": {"Pu 6d": 0.23, "Pu 5f": 1.66, "Zr 4d": 0.77, "Se 4p": 0.056}}, "structure": {"cell": {"a": 6.787, "b": 11.996, "c": 7.27, "beta": 108.07}, "sites": [["Na", "4g", 0, 0.1602, 0], ["Pu", "2c", 0, 0, 0.5], ["Zr", "4h", 0, 0.3335, 0.5], ["Se", "4i", 0.2807, 0, 0.27], ["Se", "8j", 0.2487, 0.177, 0.7283]], "relaxed_in": "r²SCAN+rVV10", "starting_structure": "a calculated one from the Alexandria database"}, "ground_state": {"method": "r²SCAN+rVV10", "program": "our DFT code", "energy_above_hull_meV_per_atom": 31, "magnetic_order": "antiferromagnetic", "kind_of_order_is_decided_in_this_method": false}, "notes_on_the_results": {"notes": ["Part of Pu 6d lies far down, among the s bands, which pull its lower mark down to −13.7 eV, and can pull its centre too, which comes out at −5.60 eV, so neither is given as a value.", "Part of Zr 4d lies far down, among the s bands, which pull its lower mark down to −9.2 eV, and can pull its centre too, which comes out at −3.90 eV, so neither is given as a value.", "Within 1.5 eV of the Fermi level the density of states, per eV and atom and averaged over about 0.1 eV, is highest (1.03) at +0.50 eV. Within 1.5 eV of the Fermi level it is lowest (0.057) at −0.30 eV.", "The remaining notes are on the crystal's structure and ground state.", "The magnetic order is undecided, since the lowest states are too close to rank with confidence."]}, "run_times": {"this_property": ["Our DFT code, r²SCAN+rVV10 single point with density of states (22 atoms, 108 k-points, 605-point k-mesh for the density of states, spin-polarised): 5.8 min on 16 vCPUs (Intel Xeon)."]}}